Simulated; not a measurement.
{"formula": "Li5IrO4", "space_group": "C2/m", "property": "magnetic ground state among collinear orders", "method": {"name": "r²SCAN", "program": "dft", "known_error": "On insulators without a U in our tests, it told rightly whether a magnet has a net moment or is an antiferromagnet in 124 of 135, missed measured ordered moments by 0.4 μB on average, and gave an order to 9 of 22 that really have none. Its competing phases and elements may have used any of our builds. Put on one zero, their energies agreed within 0.13 meV per atom in nine of ten, but about one magnetic run in fifty ended in another state."}, "notes": ["The moments are spins alone, and a site's is that within a sphere whose radius is about 0.4 of its atom's shortest bond. That holds only a third to three quarters of a 4d or 5d ion's spin.", "The values with spin–orbit coupling rest on a further run, with no atom moved and the spins started along c. All the others leave it out.", "The magnetic orders were compared without spin–orbit coupling, which is strong on Ir, and can change which is lowest."], "caution": "Some of these results are doubtful; see the notes after them.", "values": {"magnetic_order": "antiferromagnetic", "kind_of_order_is_decided_in_this_method": true, "net_moment_μB_per_formula_unit": 0.0, "site_moments_μB": {"Ir": [0.96, -0.96], "O": [0.13, -0.13]}, "with_spin_orbit": {"sizes_of_spin_moments_μB": {"Ir": 0.88}}, "without_it_on_the_same_k_points": {"sizes_of_spin_moments_μB": {"Ir": 0.96}}, "list_of_orders": [{"order": "the ground state's order (spins opposed in half of the Ir–Ir pairs at 4.71 Å and all at 5.18 Å)", "energy_meV_per_magnetic_atom": -9.5}, {"order": "spins opposed in half of the Ir–Ir pairs at 4.71 Å and half at 5.18 Å", "energy_meV_per_magnetic_atom": -8.4}, {"order": "spins opposed in half of the Ir–Ir pairs at 4.71 Å and none at 5.18 Å", "energy_meV_per_magnetic_atom": -6.9}, {"order": "spins opposed in 3/4 of the Ir–Ir pairs at 4.71 Å and half at 5.18 Å", "energy_meV_per_magnetic_atom": -5.8}, {"order": "spins opposed in all of the Ir–Ir pairs at 4.71 Å and half at 5.18 Å", "energy_meV_per_magnetic_atom": -3.1}, {"order": "parallel spins", "energy_meV_per_magnetic_atom": 0}]}, "structure": {"cell": {"a": 4.708, "b": 9.23, "c": 4.72, "beta": 103.87}, "sites": [["Li", "2a", 0, 0, 0], ["Li", "4g", 0, 0.2855, 0], ["Li", "4h", 0, 0.2026, 0.5], ["Ir", "2d", 0, 0.5, 0.5], ["O", "8j", 0.2426, 0.3536, 0.7481]], "relaxed_in": "r²SCAN", "starting_structure": "a calculated one, made by putting other elements into a structure from the Materials Project or the Crystallography Open Database and relaxing it with the learned potential PET-OMat"}, "ground_state": {"method": "r²SCAN", "program": "dft", "energy_above_hull_meV_per_atom": 28}, "notes_on_the_results": {"notes": ["By their coarse meshes of k-points, the list's energies can be several meV off.", "Spins are opposed in half of the Ir–Ir pairs at 4.71 Å and in all at 5.18 Å.", "This is the lowest state found from eight collinear starts. The list's distances and energies, per Ir, are from rougher runs with fewer k-points, on the structure relaxed from parallel spins. With the full k-points, and relaxed only where that promised a gain, this state lies 9.5 meV per Ir below parallel spins. Relaxing this order promised next to no gain, so its structure is the one to which the parallel start relaxed. The list leaves out further states, from −2.8 up.", "Without a U, the gap in r²SCAN of a compound with moments on an open d shell can be several times too narrow."]}}